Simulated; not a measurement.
{"formula": "Sc6P2TeSe3", "space_group": "C2/m", "property": "optical response and colour of a metal", "method": {"name": "r²SCAN", "program": "dft", "known_error": "In our tests on 21 metals, its reflectance near 633 nm missed the measured one by 4 percentage points in the median, but by 19 to 28 in copper, TiN and AuAl₂, and in an earlier test by 38 in VN."}, "notes": ["The spectrum is that of independent particles, without local fields or spin–orbit coupling. The free electrons' damping isn't calculated, but taken as 0.1 eV. The transitions between bands are smeared by 0.1 eV, and their lifetimes, which would smooth peaks and dips, are left out.", "A reflectance is a flat surface's at normal incidence, and the colour is that of its mirror reflection in daylight. They and ε are means over polarisations. The film is free-standing and has that mean ε, and the sunlight is AM1.5G. The sphere is far smaller than the wavelength, and a value for a range is a mean over photon energy. The dip is the lowest clear local minimum from 390 to 750 nm, and its place is only rough.", "The lowest plasmon is taken as the first energy at which ε₁ rises through zero with an ε₂ under 2, or under 5 if that zero is sharp. The strongest peak of energy loss can lie far higher."], "structure": {"cell": {"a": 16.937, "b": 3.864, "c": 7.822, "beta": 103.21}, "sites": [["Sc", "4i", 0.1744, 0, 0.5714], ["Sc", "4i", 0.1765, 0, 0.1191], ["Sc", "4i", 0.4871, 0, 0.7224], ["P", "4i", 0.3314, 0, 0.6612], ["Te", "2a", 0, 0, 0], ["Se", "2c", 0, 0, 0.5], ["Se", "4i", 0.3381, 0, 0.1638]], "relaxed_in": "r²SCAN", "starting_structure": "a calculated one from the Alexandria database"}, "values": {"unscreened_plasma_energy_of_free_electrons_eV": 2.47, "least_unscreened_plasma_energy_over_polarisations_eV": 1.63, "polarisation_of_plasmon_and_onset": "in the direction in which the crystal conducts best", "lowest_plasmon_eV": 1.76, "interband_onset_eV": null, "width_of_clear_window_above_plasmon_eV": 0.0, "reflectance_percent": {"450 nm": 27, "550 nm": 21, "633 nm": 21, "650 nm": 22}, "permittivity_at_633_nm": {"ε1": 2.4, "ε2": 4.2}, "dip_in_reflectance": {"wavelength_nm": 580, "reflectance_percent": 20}, "interband_ε2": {"0.5 eV": 36, "0.75 eV": 41, "1 eV": 18, "1.25 eV": 9.2, "1.5 eV": 6.3, "2 eV": 4.1, "3 eV": 6.0, "5 eV": 9.4}, "colour_CIELAB": {"L*": 53, "a*": 2, "b*": -9, "C*": 9}, "sunlight_absorbed_by_an_opaque_piece_percent": 57, "daylight_through_a_10_nm_film_percent": 64, "width_of_hyperbolic_range_eV": 0.0, "absorption_of_a_small_sphere_in_water_um2_per_um3": {"400 to 700 nm": 13, "700 to 1350 nm": 17}, "mean_interband_ε2_from_800_to_2500_nm": 23}, "ground_state": {"method": "r²SCAN", "program": "dft", "energy_above_hull_meV_per_atom": 39, "magnetic_order": "none"}, "notes_on_the_results": {"notes": ["The free electrons' plasma energy is 2.47 eV (3.4 along b, 2.1 at 9° from a and 1.6 nearly perpendicular to the ab plane). The plasmon is given for light polarised in the direction in which the crystal conducts best. With the transitions between bands, the lowest plasmon lies at 1.76 eV, where that polarisation's ε₁ rises through zero and ε₂, with the free electrons' part, is 2.6. With such a loss a zero counts only if its width is under a fifth of its energy, and this one's width is 0.35 eV.", "Up to 8 eV, the mean ε₂ of the transitions between bands has a local peak of 9.6 at 4.9 eV. For light polarised in the direction in which the crystal conducts best, the ε₂ of the transitions between bands is already over 1 at 0.3 eV, the lowest energy that is looked at, so no onset is given. It is over 1 at the plasmon, so no clear window, in which it would stay under 1, opens there.", "At 633 nm, by axis, ε is 1.4 + 5.5i nearly perpendicular to the ab plane, 2.5 + 3.1i along b and 3.2 + 4.1i at 4° from a. Depending on the polarisation, the reflectance runs from 16 to 28%, a contrast of 12 points.", "Between 0.5 and 5 eV, a small sphere of it in water absorbs with its most prominent peak at 1.58 eV, where its cross-section for each volume is 33 μm² per μm³ and ε is −3.0 + 3.2i for the polarisation that absorbs most. By 5 eV that cross-section has risen further, to 43. The sphere's plasmon needs ε₁ near −3.5 and a small ε₂.", "From 5.73 eV to 6.31 eV, ε₁ is negative for one polarisation and positive for another, and that is the widest of several such stretches. But to count as hyperbolic it has to be larger in size than ε₂ in both, and no such range is 0.05 eV wide. Within that stretch it comes nearest at 6.00 eV, where ε is −0.60 + 6.8i at 41° from a and 0.65 + 7.1i at 27° from c."]}, "run_times": {"this_property": ["r²SCAN single point with independent-particle optics (12 atoms, 288 k-points, 144-point k-mesh for the optics, 174 bands, k·p interpolation between the k-points): 57 s on 16 vCPUs (AMD EPYC)."]}}